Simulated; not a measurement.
{"formula": "La2ScTiS6", "space_group": "P2_1/c", "property": "magnetic ordering temperature, exchange couplings and magnons", "method": {"name": "r²SCAN fit to collinear orders' energies, with a classical Monte Carlo", "program": "The DFT code and UppASD 6.0.2", "known_error": "On insulators in our tests, it came within a quarter of the measured ordering temperature for 8 of 17, and was mostly too high."}, "notes": ["These values belong to the calculated collinear order, which may well not be the real one, and another order would have others.", "The couplings are from the energies of collinear orders, with the relaxed crystal held. 13 runs were made, in cells of up to 40 atoms. The k-meshes have 24 to 54 points.", "The model leaves out anisotropy, which can hold a collinear order against a small gain.", "The Curie–Weiss temperature is much rougher than an ordering temperature, and can have the wrong sign where couplings compete.", "A coupling's neighbours are the number of such pairs that an atom of its first site has, on average.", "With the same couplings, quantum spins S would have mean-field and Curie–Weiss temperatures (S + 1)/S times as large as these classical ones.", "The remaining notes are on the crystal's structure and ground state.", "r²SCAN can choose the wrong magnetic order, or give one to a crystal that really has none."], "caution": "Some of these results are doubtful; see the notes after them.", "values": {"neel_temperature_K": null, "mean_field_temperature_K": null, "curie_weiss_temperature_K": 11, "model_keeps_the_order": false, "magnon_bandwidth_meV": null, "mean_spins_with_what_they_induce_μB": {"Ti": 1.0}, "chief_couplings": [{"pair": "Ti–Ti", "distance_Å": 6.75, "neighbours": 4, "spins": "half opposed", "J_meV": 0.85}, {"pair": "Ti–Ti", "distance_Å": 6.81, "neighbours": 4, "spins": "half opposed", "J_meV": 0.54}, {"pair": "Ti–Ti", "distance_Å": 7.19, "neighbours": 2, "spins": "opposed", "J_meV": -1.39}]}, "structure": {"cell": {"a": 6.5, "b": 7.187, "c": 11.424, "beta": 123.85}, "sites": [["La", "4e", 0.2871, 0.0949, 0.7505], ["Sc", "2a", 0, 0, 0], ["Ti", "2d", 0.5, 0, 0.5], ["S", "4e", 0.1439, 0.0267, 0.2559], ["S", "4e", 0.2388, 0.6881, 0.0541], ["S", "4e", 0.3749, 0.1925, 0.0544]], "relaxed_in": "r²SCAN", "starting_structure": "a calculated one from the Alexandria database"}, "ground_state": {"method": "r²SCAN", "program": "dft", "energy_above_hull_meV_per_atom": 12, "magnetic_order": "antiferromagnetic", "kind_of_order_is_decided_in_this_method": false}, "notes_on_the_results": {"notes": ["They are fitted to E = −Σ J e·e over pairs of unit vectors, so a positive J favours parallel spins. There are 4 couplings, out to 7.2 Å, which take in those of longer bonds. Of the couplings, 1 is too small to tell from none, and taken as none. The fit misses the energies by 0.28 meV per spin, where those energies span 5.9 meV per spin. So large a misfit could hide weak couplings that matter, so the results are rough.", "All of one atom's couplings add up to: Ti +2.79 meV. In such a sum each counts as positive where it favours this order.", "Cooled in UppASD, the model ends in a spiral or canted state, 0.70 meV per spin below this order. That gain is 33.3% of the cooled state's energy. In that state the Ti–Ti pairs at 6.75 Å that are opposed in this order have a mean cosine of +0.50, and the Ti–Ti pairs at 6.81 Å that are opposed in this order have a mean cosine of +0.50.", "In a classical Monte Carlo (UppASD) the cooled state orders at 8.5 K, against 16 K in mean field. Since that state isn't the collinear order that was calculated, neither of its temperatures is given as a value.", "The remaining notes are on the crystal's structure and ground state.", "The magnetic order is undecided, since the lowest states are too close to rank with confidence.", "The gap depends on the order: in r²SCAN and on the same k-points, another state, with a net moment of 1.0 μB per formula unit, has a gap that is 0.23 eV narrower.", "Without a U, the gap in r²SCAN of a compound with moments on an open d shell can be several times too narrow."]}, "run_times": {"this_property": ["r²SCAN single point, 13 runs (spin-polarised): from 21 s (20 atoms, 54 k-points) to 60 s (40 atoms, 3×3×3 k-mesh) on 16 vCPUs, summing to 8.5 min.", "UppASD, classical Heisenberg Monte Carlo temperature scan with the model's ground state (4 spins and 20 couplings per cell, supercells of some thousands of spins): 46 s on 16 vCPUs (AMD EPYC).", "Together these used 2.5 vCPU-hours."]}}